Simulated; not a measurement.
{"film": "amorphous In–Zn oxide (In:Zn = 1:3)", "defect": "two added H, from a split H₂", "method": "Plane-wave PAW DFT in VASP 6.6.1, with the potentials In_d, Ga_d_GW, Zn, O and H, at 450 eV, in a periodic amorphous cell of about 72 metal atoms, made self-consistent at the one k-point (¼, ¼, ¼). Each run begins with a rough one in PBEsol, which in a charged cell gives a BRMIX warning, as it starts from neutral atoms. Every run is a single point at a structure that r²SCAN relaxed in our DFT code, in a cell that a learned potential had quenched. A defect's structure is a minimum from a search about one site. It needn't be the lowest there, nor its charge the stable one. The cell has one defect for about 100 O, and a uniform background cancels any charge. Its O are matched to the perfect film's by the least movement, which also names any vacant site, and a distance from the defect is from the nearest of that site and its H. r²SCAN and LAK are meta-GGAs, and HSE06 is a screened hybrid. A shift is a core electron's binding energy, as XPS sees it, less its element's mean in the perfect cell. An initial-state shift has no hole, and is that of the depth of r²SCAN's 1s level, for the metals too. A shift with the hole comes from the cost in total energy of taking an electron from one atom's O 1s, In 3d, Ga 2p or Zn 2p shell and out of the cell, while the valence electrons relax, without spin, and the atoms and the other core electrons are held. That cost less the 1s level's depth is set against its mean over eight O, or two atoms of that metal, drawn at random from the perfect cell, and the difference is added to the initial-state shift. A defect's cell is aligned with the perfect one on the levels of the half of the atoms that lie furthest from the defect. The atoms described are any hydroxyl's O, the nearest metal to any H on metal and, where electrons are trapped, the nearby metal or pair of metals whose spheres gain most s electrons in r²SCAN. Beside an H, those must also match the metals that hold the electrons in our DFT code. If that leaves no O or no metal, the most changed one is added, which is that within 4 Å whose 1s level the defect moves most, up or down. In, Ga and Zn count as bonded to O within 2.65, 2.35 and 2.5 Å, and to H within 2.45, 2.2 and 2.25, and H to O within 1.3.", "film's_making": "The film is modelled by 7 cubic, periodic and stoichiometric cells of 153 atoms, with no surface and no hydrogen of their own. A learned potential cooled each from a melt, at 30 K/ps from 1,900 to 700 K, at no pressure. Most compositions were cooled more slowly, but those like this one then tend to crystallise. 3 more of this film's cells were dropped for beginning to crystallise. r²SCAN relaxed the cells to zero pressure, though a cube keeps a shear stress of about 1 GPa, and aged them: it put a vacancy (neutral, and +2) or a proton at each O, or a hydride beside each metal atom, relaxed, undid that and relaxed again, and kept any form that was over 0.04 eV lower with no O–O or metal–metal bond. A wider search can still find lower ones. A sputtered or ALD film isn't made so, and its structure may differ.", "known_errors": "An initial-state shift can have the wrong sign beside a defect: in our first 450 or so defects, r²SCAN's hole added 0.4 to 1.0 eV at a hydroxyl, and took 0.3 to 1.0 eV from a metal with trapped electrons, 0.2 ± 0.1 from a hydride's metal and 0.1 ± 0.2 from an O beside a vacancy. Beside a charged defect that was alone, with no free carriers, the shifts would be roughly 0.2 eV higher for each positive charge and lower for each negative one, which can be 100% of them, and that isn't added. The few drawn atoms leave the zero of the shifts with a hole unsure by about 0.04 eV, or 8% of a shift of 0.5 eV. In five defects' cells, a cutoff of 600 eV or four k-points moved r²SCAN's shifts by at most 0.01 eV, or 2% of their mean size. Between gases, such shifts were within about 5% of those of PySCF with all electrons, though each metal had only two or three gases. No larger cell was tried, and no second code has repeated a film.", "lab_check": "Against hydroxyls' measured O 1s shifts in eight crystalline hydroxides and oxyhydroxides, r²SCAN's were 14% (0.16 eV) off on average, mostly too small, which passes our bar of 25%. LAK's and HSE06's were 12% off. In amorphous InGaZnO₄, ZnGa₂O₄ and ZnAl₂O₄, seven separations of O 1s from a metal's line, less the same in that metal's own oxide, were 92% (0.23 eV) off in r²SCAN, which misses that bar, though the sources themselves scatter by 0.1 to 0.3 eV. The shifts of metal–metal bonds in GaSe and InSe had the right sign and were 33% too small, but are too few for a test. No shift at a vacancy or a hydride was checked.", "series": "XPS shifts: split H₂ molecules in amorphous In–Zn oxide (In:Zn = 1:3)", "cell": {"name": "cell 5, site 95", "atoms_with_no_defect": "In18 Zn54 O81", "side_Å": 12.4, "film's_density_g/cm³": 6.03}, "charge": "0", "hydrogen_is": "one H on metal and a hydroxyl", "atoms_within_4_Å_of_the_defect_or_described_below,_by_their_numbers_in_this_cell,_xyz_in_Å": "H 153: 0.00 0.00 0.00; H 154: -0.32 -0.85 0.94; O 119: 0.30 0.51 -0.83; Zn 53: -1.33 -2.08 0.61; Zn 71: 0.49 -1.37 3.07; Zn 54: 1.78 -0.66 -1.50; Zn 40: -1.17 0.27 -2.13; O 92: 0.54 -2.95 1.93; Zn 27: 0.45 2.53 -0.56; O 95: -2.93 -0.60 0.67; O 103: -1.19 -0.67 3.63; O 78: 2.05 -0.03 2.42; Zn 56: -2.69 -0.01 2.55; Zn 33: 2.23 -2.63 1.06; O 130: 0.20 2.88 1.32; O 77: -1.01 -3.26 -1.04; O 132: 3.05 -1.37 -0.20; O 135: -2.76 -3.35 1.29; In 5: 1.30 1.84 2.70; Zn 20: 3.40 0.11 1.05; O 122: -3.06 0.56 -2.17; O 126: 1.55 -2.13 -2.75; O 120: -1.38 -1.32 -3.30; O 115: -0.43 1.27 -3.60; O 128: 2.30 3.07 -1.11", "atoms": [{"line": "O 1s of atom 119", "is": "a hydroxyl's O", "neighbours_(and_how_many_O_each_metal_has)": "Zn at 1.97 Å (4 O), Zn at 2.00 Å (4 O), Zn at 2.05 Å (4 O); H at 1.017 Å", "from_the_defect_Å": 1.02, "in_the_perfect_film": "Zn at 1.90 Å (4 O), Zn at 1.90 Å (4 O), Zn at 1.94 Å (4 O)", "moved_from_there_Å": 0.13, "initial-state_shift_in_r²SCAN_eV": 1.58, "of_which_the_change_from_the_perfect_film_eV": 1.7, "shift_with_the_hole_eV": {"r²SCAN": 2.05, "LAK": 2.14, "HSE06": 2.1}}, {"line": "Zn 2p of atom 53", "is": "the nearest metal to an H on metal", "neighbours": "O at 2.03, 2.04, 2.18 and 2.44 Å; H at 1.63 Å; nearest metal Zn at 3.00 Å", "from_the_defect_Å": 1.63, "in_the_perfect_film": "O at 2.01, 2.04, 2.05 and 2.11 Å; nearest metal Zn at 2.95 Å", "moved_from_there_Å": 0.14, "initial-state_shift_in_r²SCAN_eV": 0.41, "of_which_the_change_from_the_perfect_film_eV": -0.04, "shift_with_the_hole_eV": {"r²SCAN": 0.19, "LAK": 0.2, "HSE06": 0.18}}], "other_atoms_within_4_Å": {"columns": "the atom (and its neighbours), its distance from the defect in Å, its initial-state shift in r²SCAN, and the change in that from the perfect film, in eV", "rows": ["Zn 71 (4 O) 2.34 0.02 -0.16", "Zn 54 (4 O) 2.42 0.28 0.38", "Zn 40 (4 O) 2.44 0.03 0.34", "O 92 (Zn4) 2.48 -0.11 -0.68", "Zn 27 (4 O) 2.63 0.11 0.38", "O 95 (InZn3) 2.63 -0.15 -0.39", "O 103 (Zn4, was Zn3) 2.83 -0.30 -0.05", "O 78 (InZn3) 2.92 0.84 -0.08", "Zn 56 (4 O) 2.99 -0.14 -0.01", "Zn 33 (4 O) 3.12 -0.24 -0.20", "O 130 (In2Zn2) 3.18 0.42 0.11", "O 77 (In2Zn2) 3.19 0.07 -0.10", "O 132 (InZn4) 3.35 0.25 0.08", "O 135 (InZn3) 3.51 0.07 -0.03", "In 5 (4 O) 3.51 0.35 -0.01", "Zn 20 (4 O) 3.56 0.11 -0.02", "O 122 (InZn3) 3.79 0.08 0.04", "O 126 (InZn2) 3.81 -0.19 0.09", "O 120 (Zn4) 3.81 -0.25 0.11", "O 115 (InZn3) 3.84 -0.28 0.15", "O 128 (Zn4) 4.00 -0.14 0.13"]}, "initial-state_shifts_in_r²SCAN_of_the_cell's_80_O_other_than_a_hydroxyl's": {"mean_change_from_the_perfect_film_of_the_13_within_4_Å_eV": -0.05, "greatest_eV": {"here": 0.84, "at_the_same_sites_in_the_perfect_film": 0.92}, "number_over_+0.8_eV": {"here": 1, "at_the_same_sites_in_the_perfect_film": 1}}, "mean_seconds_for_one_hole_on_16_vCPUs,_with_the_last_two_starting_from_r²SCAN's_orbitals": {"the start in PBEsol": 208, "r²SCAN": 389, "LAK": 614, "HSE06": 2106}, "run_times": ["r²SCAN ground state, with core levels and field gradients, in VASP, 2 runs (153 to 155 atoms): 376 to 571 s each on 16 vCPUs (AMD EPYC, Intel Xeon).", "single points with a core hole in r²SCAN, then LAK, then HSE06, in VASP, 2 runs (155 atoms): 3,152 to 3,485 s each on 16 vCPUs (AMD EPYC).", "LAK ground state, with core levels and field gradients, in VASP (155 atoms): 625 s on 16 vCPUs (AMD EPYC).", "HSE06 ground state, with core levels and field gradients, in VASP (155 atoms): 2,211 s on 16 vCPUs (AMD EPYC)."]}